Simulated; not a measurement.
{"formula": "GaAlS3", "space_group": "P2_1/m", "property": "relaxed structure and formation energy", "method": {"name": "r²SCAN+rVV10", "program": "dft", "known_error": "On layered crystals in our tests, it missed measured formation enthalpies by 0.08 eV per atom and volumes by 1.9% on average. Its competing phases and elements may have used any of our builds. Put on one zero, their energies agreed within 0.13 meV per atom in nine of ten, but about one magnetic run in fifty ended in another state."}, "notes": ["The hull is built from a list of measured and predicted phases of these elements, in the same method. Most of those were relaxed by a learned potential and then loosely by DFT, which in a few left the potential's cell as it was.", "A label such as S1 counts that element's sites, in the structure's order.", "The gap in r²SCAN+rVV10 is typically 20 to 30% too narrow, by our tests."], "values": {"formation_energy_eV_per_atom": -0.934, "energy_above_hull_meV_per_atom": 107, "cohesive_energy_eV_per_atom": 4.13, "band_gap_eV": 2.03, "gap_is_direct": false, "least_direct_gap_eV": 2.4, "density_g_per_cm3": 3.07, "volume_Å3_per_atom": 20.87, "magnetic_order": "none", "dimensions_of_bonding": 2, "is_polar": false, "nearest_neighbours_Å": {"Ga–S": 2.19, "Al–S": 2.31}, "neighbours": {"Ga": "4 S (2 at 2.19, 1 at 2.28 and 1 at 2.48 Å) [GaS₄ tetrahedron, uneven bonds, angles 99 to 118°]", "Al": "5 S (2 at 2.31, 1 at 2.35 and 2 at 2.43 Å) [AlS₅ square pyramid]", "S1": "3 Al (1 at 2.35 and 2 at 2.43 Å) and 1 Ga at 2.48 Å", "S2": "2 Ga at 2.19 Å (107° apart)", "S3": "1 Ga at 2.28 Å and 2 Al at 2.31 Å"}, "shortest_distances_of_other_pairs_Å": {"Al–Al": 3.38, "Ga–Ga": 3.52}, "lowest_mixture_of_other_formulas": [{"formula": "Al2S3", "space_group": "I4_1/amd", "share_of_atoms": 0.5, "formation_energy_eV_per_atom": -1.26, "structure_is_from": "the Materials Project"}, {"formula": "Ga2S3", "space_group": "Cc", "share_of_atoms": 0.5, "formation_energy_eV_per_atom": -0.816, "structure_is_from": "the Materials Project"}], "energy_above_that_mixture_meV_per_atom": 104}, "structure": {"cell": {"a": 6.779, "b": 3.518, "c": 8.88, "beta": 99.72}, "sites": [["Ga", "2e", 0.1843, 0.25, 0.3206], ["Al", "2e", 0.3263, 0.25, 0.8815], ["S", "2e", 0.435, 0.25, 0.1475], ["S", "2e", 0.7498, 0.25, 0.5328], ["S", "2e", 0.8985, 0.25, 0.1426]], "relaxed_in": "r²SCAN+rVV10", "before_relaxation": {"source": "a calculated one from the Alexandria database", "space_group": "P2_1/m", "cell": {"a": 6.839, "b": 3.547, "c": 9.749, "beta": 97.52}, "sites": [["Ga", "2e", 0.1713, 0.25, 0.3018], ["Al", "2e", 0.3358, 0.25, 0.8908], ["S", "2e", 0.4238, 0.25, 0.1324], ["S", "2e", 0.7564, 0.25, 0.567], ["S", "2e", 0.8861, 0.25, 0.1454]]}}, "notes_on_the_results": {"notes": ["DFT reaches this structure both by itself and after a learned potential has taken the relaxation's first steps. No distortion of lower symmetry was looked for, except any that an order of spins or orbitals brings, so the crystal may be unstable against one.", "Through its 4 S, Ga shares corners with 2 Ga (Ga–S–Ga 107°) and 5 Al. Through its 5 S, Al shares edges with 4 Al, and corners with 5 Ga.", "The strongest bonds, judged by their lengths, form layers, and the shortest contact between those is S–S at 3.71 Å.", "The formation energy is relative to α-Ga, fcc Al and orthorhombic S₈.", "The crystal lies 107 meV per atom above another structure of this formula, one built by analogy with a form of GaCrSe₃, in space group Pnma. That structure has a formation energy of −1.041 eV per atom and 20.5 Å³ per atom, and is listed with 20 atoms in its primitive cell. On its own mesh of k-points, that structure's gap is 3.2 eV in r²SCAN+rVV10.", "No moments survive from a start with parallel spins.", "The band gap is indirect, from a point near k = (0, 0.12, 0) to a point near k = (0, 0.46, 0). The least direct gap lies at Γ. Here k is in the reciprocal axes of the conventional cell."]}, "run_times": {"relaxation_and_ground_state": ["The learned potential PET-MAD, first guess at the structure, which DFT may not use (10 atoms): 19 s on 4 vCPUs (AMD EPYC).", "r²SCAN+rVV10 single point, 2 runs (10 atoms, spin-polarised): 15 s (48 k-points) and 16 s (40 k-points) on 4 vCPUs (Intel Xeon).", "r²SCAN+rVV10 relaxation, 2 runs (10 atoms): 9 s (168 k-points, 2 steps) and 11 s (48 k-points, 10 steps) on 16 vCPUs (Intel Xeon).", "r²SCAN+rVV10 relaxation, 2 runs (10 atoms, 30 k-points): 17 s (6 steps) and 19 s (8 steps) on 4 vCPUs (Intel Xeon).", "r²SCAN+rVV10 single point with band energies (10 atoms, 48 k-points, bands at 110 k-points): 10 s on 16 vCPUs (Intel Xeon).", "r²SCAN+rVV10 single point with band energies, 2 runs (10 atoms, 48 k-points): 7 s (bands at 9 k-points) and 11 s (bands at 28 k-points) on 4 vCPUs (Intel Xeon).", "Together these used 15 vCPU-minutes."]}}